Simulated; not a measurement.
{"formula": "RuAs2", "space_group": "Pnnm", "property": "the band gap in LAK, TASK, mTASK or HLE17, semilocal stand-ins for a hybrid", "method": {"name": "a meta-GGA made for gaps, starting from the crystal as relaxed in r²SCAN", "program": "VASP 6.6.1", "settings": {"functional": "HLE17"}, "run_in": "HLE17", "in_general": "Each meta-GGA is self-consistent on the ground state's structure and magnetic order, without spin–orbit coupling. In our tests against measured gaps, mean errors for s–p semiconductors and wide-gap insulators were: TASK +0.1 and −0.5 eV, mTASK +0.4 and +0.5, LAK −0.2 and −2.4, HLE17 −0.3 and −1.7, and r²SCAN −0.6 and −2.5. All were low for oxides with empty d shells, and TASK averaged −0.7 in oxides and fluorides. VASP gives the levels, and our own scripts find the band edges. Any check in GPAW calls Libxc through a wrapper of our own for LAK and HLE17, and makes some of its PAW files afresh.", "caveats": ["HLE17's authors scaled its exchange and correlation empirically, partly to match semiconductors' measured band gaps, and this crystal may have been among those used."]}, "values": {"band_gap_in_HLE17_in_eV": 0.33, "excess_of_the_least_direct_gap_over_the_band_gap_in_HLE17_in_eV": 0.51}, "structure": {"cell": {"a": 5.435, "b": 6.202, "c": 3.001}, "sites": [["Ru", "2a", 0, 0, 0], ["As", "4g", 0.1708, 0.3668, 0]], "relaxed_in": "r²SCAN", "starting_structure": "a measured one from the Crystallography Open Database"}, "notes_on_the_results": {"notes": ["Band gap in HLE17, by VASP, on the structure that r²SCAN gave: 0.33 eV, indirect, from a point near k = (0.5, 0.5, 0.15) to a point near k = (0, 0, 0.26). The least direct gap is 0.84 eV, at a point near k = (0.01, 0.23, 0.26). Here k is in the reciprocal axes of the conventional cell.", "Band gap in r²SCAN itself, by our DFT code in the ground state: 0.57 eV, indirect, from a point near k = (0.5, 0.5, 0.16) to a point near k = (0, 0, 0.25)."]}, "run_times": {"this_calculation": ["VASP, HLE17 ground state and band-edge search (6 atoms, 168 k-points): 3.6 min on 16 vCPUs (AMD EPYC)."]}}